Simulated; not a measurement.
{"formula": "ScMnPdPt", "space_group": "Pmmm", "property": "orbital make-up of the electronic states", "method": {"name": "r²SCAN, with Löwdin's projections of the states", "program": "our DFT code", "known_error": "In our tests on 61 crystals, our DFT code and VASP agreed within 0.05 eV on a centre and 1 point on a share nine times in ten, but another choice of orbitals often changes a share by 10 to 60% of itself, and typically moves a centre by 0.1 eV, or by 0.3 for an early metal's d and 0.7 for a metal's p."}, "notes": ["Our DFT code projects the states on free atoms' orbitals, made orthogonal by Löwdin's method, and our own script averages over energy, so counts and shares are approximate.", "A shell's centre is the mean energy of the middle 80% of its filled states, over all its element's atoms, and its marks are the means around their 10% and 90% points. Its count includes its share of the bonds, so a formally empty shell has one too.", "Energies are from the Fermi level, and states are counted down to −12 eV, or −17 for Sc 3d. A shell may have gaps between its marks, so its centre is a mean and needn't be a level. Weight in a distant band can pull a mark far out, and the centre too.", "Densities of states are of both spins, and are converged to about 5%, except beside narrow peaks and in dips. Those at the Fermi level are averaged over about 0.1 eV, so beside a steep edge they take in its tail.", "The rest of the states lies in shells that aren't named, such as most elements' outer s, or in no orbital, as between the atoms. Most metals' empty p shells aren't projected on, so their neighbours' counts and shares take in part of that weight.", "The d shell of Sc is wide enough to take in part of the neighbours' states, so its weight in the filled states and at the Fermi level can be too high.", "These states are calculated without spin–orbit coupling, which would split Pt 5d.", "The remaining notes are on the crystal's structure and ground state.", "r²SCAN can give a metal moments that are too large, or that the real one lacks, and can choose the wrong order."], "structure": {"cell": {"a": 3.539, "b": 4.257, "c": 4.269}, "sites": [["Sc", "1a", 0, 0, 0], ["Mn", "1g", 0, 0.5, 0.5], ["Pd", "1f", 0.5, 0.5, 0], ["Pt", "1d", 0.5, 0, 0.5]], "relaxed_in": "r²SCAN", "starting_structure": "a calculated one from the Alexandria database"}, "values": {"filled_shells": {"Sc 3d": {"electrons_per_atom": 1.8, "centre_eV": -3.24, "lower_mark_eV": -5.4, "upper_mark_eV": -0.5}, "Mn 3d": {"electrons_per_atom": 5.5, "centre_eV": -3.32, "lower_mark_eV": -5.0, "upper_mark_eV": -1.6}, "Pd 4d": {"electrons_per_atom": 9.3, "centre_eV": -3.75, "lower_mark_eV": -5.2, "upper_mark_eV": -2.2}, "Pt 5d": {"electrons_per_atom": 9.0, "centre_eV": -3.89, "lower_mark_eV": -5.3, "upper_mark_eV": -2.2}}, "states_at_the_fermi_level_per_eV_per_atom": 0.47, "mean_states_per_eV_per_atom_in_ranges_from_the_fermi_level": {"−1.5 to 0 eV": 0.36, "−0.3 to 0 eV": 0.41, "0 to 0.3 eV": 0.47, "0 to 1.5 eV": 0.85}, "shares_at_the_fermi_level_percent": {"Sc 3d": 23, "Mn 3d": 18, "Pd 4d": 14, "Pt 5d": 13, "the rest": 32}, "states_at_the_fermi_level_per_eV_per_atom_of_its_element": {"Sc 3d": 0.43, "Mn 3d": 0.33, "Pd 4d": 0.26, "Pt 5d": 0.24}}, "ground_state": {"method": "r²SCAN", "program": "our DFT code", "energy_above_hull_meV_per_atom": 37, "magnetic_order": "antiferromagnetic"}, "notes_on_the_results": {"notes": ["Within 1.5 eV of the Fermi level the density of states, per eV and atom and averaged over about 0.1 eV, is highest (1.38) at +1.10 eV. Within 1.5 eV of the Fermi level it is lowest (0.31) at −0.75 eV."]}, "run_times": {"this_property": ["Our DFT code, r²SCAN single point with density of states (8 atoms, 360 k-points, 2,299-point k-mesh for the density of states, spin-polarised): 43 s on 16 vCPUs (AMD EPYC)."]}}